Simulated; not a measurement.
{"series": "O K edges: added H atoms in amorphous In₂O₃", "what_changes": "the site", "about": "These values are gathered from the members' own records, and the series may have further members that aren't given here. A pair of members is compared in the methods that have both. The methods disagree on it if two put it in opposite orders, each by more than any stated margin, and it's otherwise too close to tell if one is within that margin. Signs are counted likewise. A percentage is null where the mean size is within the margin. Agreement between methods doesn't show that they're right.", "quantities": [{"quantity": "the edge of a hydroxyl's O at charge +1, in eV", "methods_and_checks": ["Plane-wave PAW DFT in VASP 6.6.1, with the potentials In_d, Ga_d_GW, Zn, O and H, at 450 eV, in a periodic amorphous cell of about 72 metal atoms, made self-consistent at the one k-point (¼, ¼, ¼). Each run begins with a rough one in PBEsol, which in a charged cell gives a BRMIX warning, as it starts from neutral atoms. Every run is a single point at a structure that r²SCAN relaxed in our DFT code, in a cell that a learned potential had quenched. A defect's structure is a minimum from a search about one site. It needn't be the lowest there, nor its charge the stable one. The cell has one defect for about 100 O, and a uniform background cancels any charge. Its O are matched to the perfect film's by the least movement, which also names any vacant site, and a distance from the defect is from the nearest of that site and its H. The O K edge is the absorption of X-rays by one O's 1s electron, in the dipole approximation, as the mean of three polarisations. The cell is made self-consistent, without spin, with a whole 1s electron or half of one taken from that O and from the cell, in the meta-GGA r²SCAN or LAK. With that density held, the empty levels are found at four special k-points. A line's energy is its level, plus the cost in total energy of the whole hole in the same functional, plus one constant for each method, which puts crystalline ZnO's highest peak at 537.6 eV, the median of seven published spectra, which span 1.1 eV. Lines are Gaussians, 1 eV wide at half height, and there are no vibrations or excitations of a second electron. Everything is for 528 to 548 eV. The edge is where the cross-section first reaches 0.25 Mb, the mean energy is weighted by it, and a peak is a maximum that stands out by 3% of the highest. An initial-state shift is the depth of r²SCAN's 1s level with no hole, less the mean in the perfect cell. For that, the levels of the half of the atoms that lie furthest from the defect are aligned with the perfect cell's. The O is the hydroxyl's, or at a vacancy the one within 4 Å whose level the vacancy changes most, up or down. It's compared with the O at the same site of the perfect film. A film's spectrum would be the mean over all its O. The initial-state shifts aren't corrected for the charged defect's periodic images or background. In, Ga and Zn count as bonded to O within 2.65, 2.35 and 2.5 Å, and to H within 2.45, 2.2 and 2.25, and H to O within 1.3. At three sites in r²SCAN with a whole hole, a 3×3×3 mesh in place of the four k-points changed the cross-section by 1% on average, and moved the edge and peaks by at most 0.1 eV, though a faint peak can come or go. No larger cell was tried, and no second code has repeated a spectrum. Six measured peaks of crystalline β-Ga₂O₃, In₂O₃ and Mg(OH)₂ were compared with our nearest ones. On the scale that we had fixed beforehand, from the highest peaks of ZnO and MgO, r²SCAN's with a whole hole were 1.0 eV off on average, or 30% of the peaks' spacing, which misses our bar of 15%. That matched different peaks of MgO, so after seeing the spectra we set the scale here on ZnO alone. On it the miss is 0.5 eV (15%) with a whole hole in either functional, which is no fresh test. Half a hole does as well on the oxides, but gives no separate first peak in the hydroxide. The heights weren't checked, and we found no measured spectrum of a film like these or of a defect."], "members": [{"member": "cell 1, site 115, O 158 (In3)", "r²SCAN, whole hole": 533.17, "r²SCAN, half a hole": 533.06, "LAK, whole hole": 533.27}, {"member": "cell 1, site 159, O 85 (In3)", "r²SCAN, whole hole": 533.18, "r²SCAN, half a hole": 533.09, "LAK, whole hole": 533.29}, {"member": "cell 1, site 163, O 114 (In3)", "note": "Its form relaxes to another structure in HSE06.", "r²SCAN, whole hole": 533.53, "r²SCAN, half a hole": 533.61, "LAK, whole hole": 533.58}, {"member": "cell 1, site 90, O 179 (In3)", "r²SCAN, whole hole": 532.98, "r²SCAN, half a hole": 532.85, "LAK, whole hole": 533.07}, {"member": "cell 2, site 110, O 165 (In3)", "r²SCAN, whole hole": 533.76, "r²SCAN, half a hole": 533.97, "LAK, whole hole": 533.69}, {"member": "cell 2, site 152, O 142 (In3)", "r²SCAN, whole hole": 533.17, "r²SCAN, half a hole": 533.11, "LAK, whole hole": 533.23}, {"member": "cell 2, site 161, O 121 (In2)", "r²SCAN, whole hole": 532.96, "r²SCAN, half a hole": 532.91, "LAK, whole hole": 533.02}, {"member": "cell 2, site 78, O 78 (In3)", "note": "Its form lies over another that a wider search found at its site.", "r²SCAN, whole hole": 533.37, "r²SCAN, half a hole": 533.56, "LAK, whole hole": 533.37}, {"member": "cell 2, site 78, from a later search, O 78 (In3)", "r²SCAN, whole hole": 533.0, "r²SCAN, half a hole": 532.91, "LAK, whole hole": 533.08}, {"member": "cell 3, site 100, O 89 (In2)", "note": "Its form leaves a lasting rearrangement of the film.", "r²SCAN, whole hole": 532.98, "r²SCAN, half a hole": 532.9, "LAK, whole hole": 533.04}, {"member": "cell 3, site 153, O 156 (In4)", "r²SCAN, whole hole": 533.48, "r²SCAN, half a hole": 533.42, "LAK, whole hole": 533.6}, {"member": "cell 3, site 165, O 165 (In2)", "note": "Its form leaves a lasting rearrangement of the film.", "r²SCAN, whole hole": 532.65, "r²SCAN, half a hole": 532.63, "LAK, whole hole": 532.7}, {"member": "cell 3, site 75, O 109 (In3)", "r²SCAN, whole hole": 532.75, "r²SCAN, half a hole": 532.64, "LAK, whole hole": 532.86}, {"member": "cell 4, site 104, O 147 (In3)", "r²SCAN, whole hole": 533.47, "r²SCAN, half a hole": 533.55, "LAK, whole hole": 533.52}, {"member": "cell 4, site 116, O 133 (In3)", "r²SCAN, whole hole": 533.17, "r²SCAN, half a hole": 533.08, "LAK, whole hole": 533.24}, {"member": "cell 4, site 143, O 143 (In2)", "r²SCAN, whole hole": 532.54, "r²SCAN, half a hole": 532.44, "LAK, whole hole": 532.63}, {"member": "cell 4, site 148, O 151 (In3)", "r²SCAN, whole hole": 533.47, "r²SCAN, half a hole": 533.63, "LAK, whole hole": 533.44}, {"member": "cell 5, site 125, O 105 (In3)", "r²SCAN, whole hole": 533.17, "r²SCAN, half a hole": 533.1, "LAK, whole hole": 533.3}, {"member": "cell 5, site 128, O 162 (In2)", "r²SCAN, whole hole": 533.02, "r²SCAN, half a hole": 532.88, "LAK, whole hole": 533.16}, {"member": "cell 5, site 153, O 153 (In3)", "r²SCAN, whole hole": 533.06, "r²SCAN, half a hole": 533.06, "LAK, whole hole": 533.12}, {"member": "cell 5, site 174, O 108 (In3)", "r²SCAN, whole hole": 533.18, "r²SCAN, half a hole": 533.13, "LAK, whole hole": 533.23}, {"member": "cell 6, site 127, O 127 (In3)", "note": "Its form lies over another that a wider search found at its site. Its form relaxes to another structure in HSE06.", "r²SCAN, whole hole": 533.64, "r²SCAN, half a hole": 533.73, "LAK, whole hole": 533.53}, {"member": "cell 6, site 162, O 163 (In3)", "r²SCAN, whole hole": 533.26, "r²SCAN, half a hole": 533.2, "LAK, whole hole": 533.3}, {"member": "cell 6, site 176, O 176 (In3)", "note": "Its form relaxes to another structure in HSE06.", "r²SCAN, whole hole": 533.56, "r²SCAN, half a hole": 533.64, "LAK, whole hole": 533.66}, {"member": "cell 6, site 78, O 123 (In3)", "r²SCAN, whole hole": 533.56, "r²SCAN, half a hole": 533.5, "LAK, whole hole": 533.68}, {"member": "cell 7, site 129, O 116 (In3)", "note": "Its form lies over another that a wider search found at its site.", "r²SCAN, whole hole": 534.0, "r²SCAN, half a hole": 534.17, "LAK, whole hole": 533.98}, {"member": "cell 7, site 157, O 157 (In3)", "note": "Its form leaves a lasting rearrangement of the film. Its form lies over another that a wider search found at its site.", "r²SCAN, whole hole": 533.09, "r²SCAN, half a hole": 533.23, "LAK, whole hole": 533.02}, {"member": "cell 7, site 78, O 127 (In2)", "r²SCAN, whole hole": 532.76, "r²SCAN, half a hole": 532.55, "LAK, whole hole": 532.85}, {"member": "cell 7, site 91, O 110 (In3)", "r²SCAN, whole hole": 533.09, "r²SCAN, half a hole": 532.98, "LAK, whole hole": 533.22}], "agreement": {"margin": 0.1, "all methods": {"on_each_member's_sign": {"agree": 29, "disagree": 0}, "on_each_pair's_order": {"agree": 297, "disagree": 11, "too_close_to_tell": 98}}, "r²SCAN, half a hole against r²SCAN, whole hole": {"on_each_member's_sign": {"agree": 29, "disagree": 0}, "on_each_pair's_order": {"agree": 315, "disagree": 1, "too_close_to_tell": 90}, "mean_difference": -0.0169, "mean_absolute_difference_as_percent_of_the_mean_size": 0.0, "mean_absolute_difference_in_changes_between_members_as_percent_of_their_mean_size": 32.7}, "LAK, whole hole against r²SCAN, whole hole": {"on_each_member's_sign": {"agree": 29, "disagree": 0}, "on_each_pair's_order": {"agree": 311, "disagree": 0, "too_close_to_tell": 95}, "mean_difference": 0.0572, "mean_absolute_difference_as_percent_of_the_mean_size": 0.0, "mean_absolute_difference_in_changes_between_members_as_percent_of_their_mean_size": 18.3}}}, {"quantity": "the mean energy of a hydroxyl's O at charge +1, in eV", "methods_and_checks": ["Plane-wave PAW DFT in VASP 6.6.1, with the potentials In_d, Ga_d_GW, Zn, O and H, at 450 eV, in a periodic amorphous cell of about 72 metal atoms, made self-consistent at the one k-point (¼, ¼, ¼). Each run begins with a rough one in PBEsol, which in a charged cell gives a BRMIX warning, as it starts from neutral atoms. Every run is a single point at a structure that r²SCAN relaxed in our DFT code, in a cell that a learned potential had quenched. A defect's structure is a minimum from a search about one site. It needn't be the lowest there, nor its charge the stable one. The cell has one defect for about 100 O, and a uniform background cancels any charge. Its O are matched to the perfect film's by the least movement, which also names any vacant site, and a distance from the defect is from the nearest of that site and its H. The O K edge is the absorption of X-rays by one O's 1s electron, in the dipole approximation, as the mean of three polarisations. The cell is made self-consistent, without spin, with a whole 1s electron or half of one taken from that O and from the cell, in the meta-GGA r²SCAN or LAK. With that density held, the empty levels are found at four special k-points. A line's energy is its level, plus the cost in total energy of the whole hole in the same functional, plus one constant for each method, which puts crystalline ZnO's highest peak at 537.6 eV, the median of seven published spectra, which span 1.1 eV. Lines are Gaussians, 1 eV wide at half height, and there are no vibrations or excitations of a second electron. Everything is for 528 to 548 eV. The edge is where the cross-section first reaches 0.25 Mb, the mean energy is weighted by it, and a peak is a maximum that stands out by 3% of the highest. An initial-state shift is the depth of r²SCAN's 1s level with no hole, less the mean in the perfect cell. For that, the levels of the half of the atoms that lie furthest from the defect are aligned with the perfect cell's. The O is the hydroxyl's, or at a vacancy the one within 4 Å whose level the vacancy changes most, up or down. It's compared with the O at the same site of the perfect film. A film's spectrum would be the mean over all its O. The initial-state shifts aren't corrected for the charged defect's periodic images or background. In, Ga and Zn count as bonded to O within 2.65, 2.35 and 2.5 Å, and to H within 2.45, 2.2 and 2.25, and H to O within 1.3. At three sites in r²SCAN with a whole hole, a 3×3×3 mesh in place of the four k-points changed the cross-section by 1% on average, and moved the edge and peaks by at most 0.1 eV, though a faint peak can come or go. No larger cell was tried, and no second code has repeated a spectrum. Six measured peaks of crystalline β-Ga₂O₃, In₂O₃ and Mg(OH)₂ were compared with our nearest ones. On the scale that we had fixed beforehand, from the highest peaks of ZnO and MgO, r²SCAN's with a whole hole were 1.0 eV off on average, or 30% of the peaks' spacing, which misses our bar of 15%. That matched different peaks of MgO, so after seeing the spectra we set the scale here on ZnO alone. On it the miss is 0.5 eV (15%) with a whole hole in either functional, which is no fresh test. Half a hole does as well on the oxides, but gives no separate first peak in the hydroxide. The heights weren't checked, and we found no measured spectrum of a film like these or of a defect."], "members": [{"member": "cell 1, site 115, O 158 (In3)", "r²SCAN, whole hole": 539.71, "r²SCAN, half a hole": 540.25, "LAK, whole hole": 539.72}, {"member": "cell 1, site 159, O 85 (In3)", "r²SCAN, whole hole": 538.97, "r²SCAN, half a hole": 539.56, "LAK, whole hole": 538.99}, {"member": "cell 1, site 163, O 114 (In3)", "note": "Its form relaxes to another structure in HSE06.", "r²SCAN, whole hole": 538.89, "r²SCAN, half a hole": 539.6, "LAK, whole hole": 538.88}, {"member": "cell 1, site 90, O 179 (In3)", "r²SCAN, whole hole": 539.83, "r²SCAN, half a hole": 540.37, "LAK, whole hole": 539.88}, {"member": "cell 2, site 110, O 165 (In3)", "r²SCAN, whole hole": 539.21, "r²SCAN, half a hole": 539.91, "LAK, whole hole": 539.18}, {"member": "cell 2, site 152, O 142 (In3)", "r²SCAN, whole hole": 539.14, "r²SCAN, half a hole": 539.72, "LAK, whole hole": 539.11}, {"member": "cell 2, site 161, O 121 (In2)", "r²SCAN, whole hole": 538.42, "r²SCAN, half a hole": 539.02, "LAK, whole hole": 538.38}, {"member": "cell 2, site 78, O 78 (In3)", "note": "Its form lies over another that a wider search found at its site.", "r²SCAN, whole hole": 538.92, "r²SCAN, half a hole": 539.62, "LAK, whole hole": 538.92}, {"member": "cell 2, site 78, from a later search, O 78 (In3)", "r²SCAN, whole hole": 539.15, "r²SCAN, half a hole": 539.76, "LAK, whole hole": 539.18}, {"member": "cell 3, site 100, O 89 (In2)", "note": "Its form leaves a lasting rearrangement of the film.", "r²SCAN, whole hole": 539.22, "r²SCAN, half a hole": 539.81, "LAK, whole hole": 539.17}, {"member": "cell 3, site 153, O 156 (In4)", "r²SCAN, whole hole": 539.23, "r²SCAN, half a hole": 539.82, "LAK, whole hole": 539.26}, {"member": "cell 3, site 165, O 165 (In2)", "note": "Its form leaves a lasting rearrangement of the film.", "r²SCAN, whole hole": 538.93, "r²SCAN, half a hole": 539.53, "LAK, whole hole": 538.93}, {"member": "cell 3, site 75, O 109 (In3)", "r²SCAN, whole hole": 539.24, "r²SCAN, half a hole": 539.76, "LAK, whole hole": 539.24}, {"member": "cell 4, site 104, O 147 (In3)", "r²SCAN, whole hole": 539.03, "r²SCAN, half a hole": 539.64, "LAK, whole hole": 539.04}, {"member": "cell 4, site 116, O 133 (In3)", "r²SCAN, whole hole": 539.26, "r²SCAN, half a hole": 539.84, "LAK, whole hole": 539.23}, {"member": "cell 4, site 143, O 143 (In2)", "r²SCAN, whole hole": 539.12, "r²SCAN, half a hole": 539.62, "LAK, whole hole": 539.14}, {"member": "cell 4, site 148, O 151 (In3)", "r²SCAN, whole hole": 538.81, "r²SCAN, half a hole": 539.43, "LAK, whole hole": 538.75}, {"member": "cell 5, site 125, O 105 (In3)", "r²SCAN, whole hole": 539.08, "r²SCAN, half a hole": 539.58, "LAK, whole hole": 539.09}, {"member": "cell 5, site 128, O 162 (In2)", "r²SCAN, whole hole": 539.4, "r²SCAN, half a hole": 539.97, "LAK, whole hole": 539.44}, {"member": "cell 5, site 153, O 153 (In3)", "r²SCAN, whole hole": 539.19, "r²SCAN, half a hole": 539.76, "LAK, whole hole": 539.19}, {"member": "cell 5, site 174, O 108 (In3)", "r²SCAN, whole hole": 539.18, "r²SCAN, half a hole": 539.78, "LAK, whole hole": 539.19}, {"member": "cell 6, site 127, O 127 (In3)", "note": "Its form lies over another that a wider search found at its site. Its form relaxes to another structure in HSE06.", "r²SCAN, whole hole": 539.28, "r²SCAN, half a hole": 540.02, "LAK, whole hole": 539.22}, {"member": "cell 6, site 162, O 163 (In3)", "r²SCAN, whole hole": 539.29, "r²SCAN, half a hole": 539.9, "LAK, whole hole": 539.27}, {"member": "cell 6, site 176, O 176 (In3)", "note": "Its form relaxes to another structure in HSE06.", "r²SCAN, whole hole": 538.97, "r²SCAN, half a hole": 539.63, "LAK, whole hole": 538.99}, {"member": "cell 6, site 78, O 123 (In3)", "r²SCAN, whole hole": 539.34, "r²SCAN, half a hole": 540.01, "LAK, whole hole": 539.4}, {"member": "cell 7, site 129, O 116 (In3)", "note": "Its form lies over another that a wider search found at its site.", "r²SCAN, whole hole": 539.21, "r²SCAN, half a hole": 539.94, "LAK, whole hole": 539.18}, {"member": "cell 7, site 157, O 157 (In3)", "note": "Its form leaves a lasting rearrangement of the film. Its form lies over another that a wider search found at its site.", "r²SCAN, whole hole": 539.17, "r²SCAN, half a hole": 539.82, "LAK, whole hole": 539.13}, {"member": "cell 7, site 78, O 127 (In2)", "r²SCAN, whole hole": 539.53, "r²SCAN, half a hole": 540.11, "LAK, whole hole": 539.57}, {"member": "cell 7, site 91, O 110 (In3)", "r²SCAN, whole hole": 539.33, "r²SCAN, half a hole": 539.89, "LAK, whole hole": 539.36}], "agreement": {"margin": 0.1, "all methods": {"on_each_member's_sign": {"agree": 29, "disagree": 0}, "on_each_pair's_order": {"agree": 254, "disagree": 1, "too_close_to_tell": 151}}, "r²SCAN, half a hole against r²SCAN, whole hole": {"on_each_member's_sign": {"agree": 29, "disagree": 0}, "on_each_pair's_order": {"agree": 266, "disagree": 0, "too_close_to_tell": 140}, "mean_difference": 0.608, "mean_absolute_difference_as_percent_of_the_mean_size": 0.1, "mean_absolute_difference_in_changes_between_members_as_percent_of_their_mean_size": 25.4}, "LAK, whole hole against r²SCAN, whole hole": {"on_each_member's_sign": {"agree": 29, "disagree": 0}, "on_each_pair's_order": {"agree": 280, "disagree": 0, "too_close_to_tell": 126}, "mean_difference": -0.00069, "mean_absolute_difference_as_percent_of_the_mean_size": 0.0, "mean_absolute_difference_in_changes_between_members_as_percent_of_their_mean_size": 13.3}}}, {"quantity": "the change from the perfect film in the edge of a hydroxyl's O at charge +1, in eV", "methods_and_checks": ["Plane-wave PAW DFT in VASP 6.6.1, with the potentials In_d, Ga_d_GW, Zn, O and H, at 450 eV, in a periodic amorphous cell of about 72 metal atoms, made self-consistent at the one k-point (¼, ¼, ¼). Each run begins with a rough one in PBEsol, which in a charged cell gives a BRMIX warning, as it starts from neutral atoms. Every run is a single point at a structure that r²SCAN relaxed in our DFT code, in a cell that a learned potential had quenched. A defect's structure is a minimum from a search about one site. It needn't be the lowest there, nor its charge the stable one. The cell has one defect for about 100 O, and a uniform background cancels any charge. Its O are matched to the perfect film's by the least movement, which also names any vacant site, and a distance from the defect is from the nearest of that site and its H. The O K edge is the absorption of X-rays by one O's 1s electron, in the dipole approximation, as the mean of three polarisations. The cell is made self-consistent, without spin, with a whole 1s electron or half of one taken from that O and from the cell, in the meta-GGA r²SCAN or LAK. With that density held, the empty levels are found at four special k-points. A line's energy is its level, plus the cost in total energy of the whole hole in the same functional, plus one constant for each method, which puts crystalline ZnO's highest peak at 537.6 eV, the median of seven published spectra, which span 1.1 eV. Lines are Gaussians, 1 eV wide at half height, and there are no vibrations or excitations of a second electron. Everything is for 528 to 548 eV. The edge is where the cross-section first reaches 0.25 Mb, the mean energy is weighted by it, and a peak is a maximum that stands out by 3% of the highest. An initial-state shift is the depth of r²SCAN's 1s level with no hole, less the mean in the perfect cell. For that, the levels of the half of the atoms that lie furthest from the defect are aligned with the perfect cell's. The O is the hydroxyl's, or at a vacancy the one within 4 Å whose level the vacancy changes most, up or down. It's compared with the O at the same site of the perfect film. A film's spectrum would be the mean over all its O. The initial-state shifts aren't corrected for the charged defect's periodic images or background. In, Ga and Zn count as bonded to O within 2.65, 2.35 and 2.5 Å, and to H within 2.45, 2.2 and 2.25, and H to O within 1.3. At three sites in r²SCAN with a whole hole, a 3×3×3 mesh in place of the four k-points changed the cross-section by 1% on average, and moved the edge and peaks by at most 0.1 eV, though a faint peak can come or go. No larger cell was tried, and no second code has repeated a spectrum. Six measured peaks of crystalline β-Ga₂O₃, In₂O₃ and Mg(OH)₂ were compared with our nearest ones. On the scale that we had fixed beforehand, from the highest peaks of ZnO and MgO, r²SCAN's with a whole hole were 1.0 eV off on average, or 30% of the peaks' spacing, which misses our bar of 15%. That matched different peaks of MgO, so after seeing the spectra we set the scale here on ZnO alone. On it the miss is 0.5 eV (15%) with a whole hole in either functional, which is no fresh test. Half a hole does as well on the oxides, but gives no separate first peak in the hydroxide. The heights weren't checked, and we found no measured spectrum of a film like these or of a defect."], "members": [{"member": "cell 1, site 115, O 158 (In3)", "r²SCAN, whole hole": 2.18, "r²SCAN, half a hole": 2.27, "LAK, whole hole": 2.3}, {"member": "cell 1, site 159, O 85 (In3)", "r²SCAN, whole hole": 1.95, "r²SCAN, half a hole": 2.0, "LAK, whole hole": 2.08}, {"member": "cell 1, site 163, O 114 (In3)", "note": "Its form relaxes to another structure in HSE06.", "r²SCAN, whole hole": 2.02, "r²SCAN, half a hole": 2.14, "LAK, whole hole": 2.11}, {"member": "cell 1, site 90, O 179 (In3)", "r²SCAN, whole hole": 1.42, "r²SCAN, half a hole": 1.48, "LAK, whole hole": 1.52}, {"member": "cell 2, site 110, O 165 (In3)", "r²SCAN, whole hole": 2.34, "r²SCAN, half a hole": 2.65, "LAK, whole hole": 2.3}, {"member": "cell 2, site 152, O 142 (In3)", "r²SCAN, whole hole": 2.26, "r²SCAN, half a hole": 2.32, "LAK, whole hole": 2.37}, {"member": "cell 2, site 161, O 121 (In2)", "r²SCAN, whole hole": 2.19, "r²SCAN, half a hole": 2.29, "LAK, whole hole": 2.31}, {"member": "cell 2, site 78, O 78 (In3)", "note": "Its form lies over another that a wider search found at its site.", "r²SCAN, whole hole": 1.93, "r²SCAN, half a hole": 2.33, "LAK, whole hole": 1.92}, {"member": "cell 2, site 78, from a later search, O 78 (In3)", "r²SCAN, whole hole": 2.16, "r²SCAN, half a hole": 2.3, "LAK, whole hole": 2.29}, {"member": "cell 3, site 100, O 89 (In2)", "note": "Its form leaves a lasting rearrangement of the film.", "r²SCAN, whole hole": 1.87, "r²SCAN, half a hole": 1.92, "LAK, whole hole": 1.98}, {"member": "cell 3, site 153, O 156 (In4)", "r²SCAN, whole hole": 2.22, "r²SCAN, half a hole": 2.3, "LAK, whole hole": 2.35}, {"member": "cell 3, site 165, O 165 (In2)", "note": "Its form leaves a lasting rearrangement of the film.", "r²SCAN, whole hole": 1.82, "r²SCAN, half a hole": 2.02, "LAK, whole hole": 1.92}, {"member": "cell 3, site 75, O 109 (In3)", "r²SCAN, whole hole": 2.15, "r²SCAN, half a hole": 2.28, "LAK, whole hole": 2.27}, {"member": "cell 4, site 104, O 147 (In3)", "r²SCAN, whole hole": 2.34, "r²SCAN, half a hole": 2.62, "LAK, whole hole": 2.4}, {"member": "cell 4, site 116, O 133 (In3)", "r²SCAN, whole hole": 2.52, "r²SCAN, half a hole": 2.64, "LAK, whole hole": 2.61}, {"member": "cell 4, site 143, O 143 (In2)", "r²SCAN, whole hole": 1.62, "r²SCAN, half a hole": 1.72, "LAK, whole hole": 1.71}, {"member": "cell 4, site 148, O 151 (In3)", "r²SCAN, whole hole": 2.36, "r²SCAN, half a hole": 2.61, "LAK, whole hole": 2.39}, {"member": "cell 5, site 125, O 105 (In3)", "r²SCAN, whole hole": 1.85, "r²SCAN, half a hole": 1.81, "LAK, whole hole": 1.97}, {"member": "cell 5, site 128, O 162 (In2)", "r²SCAN, whole hole": 2.45, "r²SCAN, half a hole": 2.52, "LAK, whole hole": 2.6}, {"member": "cell 5, site 153, O 153 (In3)", "r²SCAN, whole hole": 1.99, "r²SCAN, half a hole": 2.27, "LAK, whole hole": 2.09}, {"member": "cell 5, site 174, O 108 (In3)", "r²SCAN, whole hole": 2.24, "r²SCAN, half a hole": 2.44, "LAK, whole hole": 2.34}, {"member": "cell 6, site 127, O 127 (In3)", "note": "Its form lies over another that a wider search found at its site. Its form relaxes to another structure in HSE06.", "r²SCAN, whole hole": 2.5, "r²SCAN, half a hole": 2.72, "LAK, whole hole": 2.44}, {"member": "cell 6, site 162, O 163 (In3)", "r²SCAN, whole hole": 2.18, "r²SCAN, half a hole": 2.3, "LAK, whole hole": 2.26}, {"member": "cell 6, site 176, O 176 (In3)", "note": "Its form relaxes to another structure in HSE06.", "r²SCAN, whole hole": 2.05, "r²SCAN, half a hole": 2.26, "LAK, whole hole": 2.15}, {"member": "cell 6, site 78, O 123 (In3)", "r²SCAN, whole hole": 2.17, "r²SCAN, half a hole": 2.3, "LAK, whole hole": 2.3}, {"member": "cell 7, site 129, O 116 (In3)", "note": "Its form lies over another that a wider search found at its site.", "r²SCAN, whole hole": 2.6, "r²SCAN, half a hole": 2.85, "LAK, whole hole": 2.64}, {"member": "cell 7, site 157, O 157 (In3)", "note": "Its form leaves a lasting rearrangement of the film. Its form lies over another that a wider search found at its site.", "r²SCAN, whole hole": 2.31, "r²SCAN, half a hole": 2.53, "LAK, whole hole": 2.31}, {"member": "cell 7, site 78, O 127 (In2)", "r²SCAN, whole hole": 1.7, "r²SCAN, half a hole": 1.74, "LAK, whole hole": 1.82}, {"member": "cell 7, site 91, O 110 (In3)", "r²SCAN, whole hole": 1.64, "r²SCAN, half a hole": 1.73, "LAK, whole hole": 1.76}], "agreement": {"margin": 0.1, "all methods": {"on_each_member's_sign": {"agree": 29, "disagree": 0}, "on_each_pair's_order": {"agree": 262, "disagree": 4, "too_close_to_tell": 140}}, "r²SCAN, half a hole against r²SCAN, whole hole": {"on_each_member's_sign": {"agree": 29, "disagree": 0}, "on_each_pair's_order": {"agree": 293, "disagree": 1, "too_close_to_tell": 112}, "mean_difference": 0.149, "mean_absolute_difference_as_percent_of_the_mean_size": 7.2, "mean_absolute_difference_in_changes_between_members_as_percent_of_their_mean_size": 33.5}, "LAK, whole hole against r²SCAN, whole hole": {"on_each_member's_sign": {"agree": 29, "disagree": 0}, "on_each_pair's_order": {"agree": 298, "disagree": 0, "too_close_to_tell": 108}, "mean_difference": 0.0855, "mean_absolute_difference_as_percent_of_the_mean_size": 4.4, "mean_absolute_difference_in_changes_between_members_as_percent_of_their_mean_size": 16.7}}}, {"quantity": "the change from the perfect film in the mean energy of a hydroxyl's O at charge +1, in eV", "methods_and_checks": ["Plane-wave PAW DFT in VASP 6.6.1, with the potentials In_d, Ga_d_GW, Zn, O and H, at 450 eV, in a periodic amorphous cell of about 72 metal atoms, made self-consistent at the one k-point (¼, ¼, ¼). Each run begins with a rough one in PBEsol, which in a charged cell gives a BRMIX warning, as it starts from neutral atoms. Every run is a single point at a structure that r²SCAN relaxed in our DFT code, in a cell that a learned potential had quenched. A defect's structure is a minimum from a search about one site. It needn't be the lowest there, nor its charge the stable one. The cell has one defect for about 100 O, and a uniform background cancels any charge. Its O are matched to the perfect film's by the least movement, which also names any vacant site, and a distance from the defect is from the nearest of that site and its H. The O K edge is the absorption of X-rays by one O's 1s electron, in the dipole approximation, as the mean of three polarisations. The cell is made self-consistent, without spin, with a whole 1s electron or half of one taken from that O and from the cell, in the meta-GGA r²SCAN or LAK. With that density held, the empty levels are found at four special k-points. A line's energy is its level, plus the cost in total energy of the whole hole in the same functional, plus one constant for each method, which puts crystalline ZnO's highest peak at 537.6 eV, the median of seven published spectra, which span 1.1 eV. Lines are Gaussians, 1 eV wide at half height, and there are no vibrations or excitations of a second electron. Everything is for 528 to 548 eV. The edge is where the cross-section first reaches 0.25 Mb, the mean energy is weighted by it, and a peak is a maximum that stands out by 3% of the highest. An initial-state shift is the depth of r²SCAN's 1s level with no hole, less the mean in the perfect cell. For that, the levels of the half of the atoms that lie furthest from the defect are aligned with the perfect cell's. The O is the hydroxyl's, or at a vacancy the one within 4 Å whose level the vacancy changes most, up or down. It's compared with the O at the same site of the perfect film. A film's spectrum would be the mean over all its O. The initial-state shifts aren't corrected for the charged defect's periodic images or background. In, Ga and Zn count as bonded to O within 2.65, 2.35 and 2.5 Å, and to H within 2.45, 2.2 and 2.25, and H to O within 1.3. At three sites in r²SCAN with a whole hole, a 3×3×3 mesh in place of the four k-points changed the cross-section by 1% on average, and moved the edge and peaks by at most 0.1 eV, though a faint peak can come or go. No larger cell was tried, and no second code has repeated a spectrum. Six measured peaks of crystalline β-Ga₂O₃, In₂O₃ and Mg(OH)₂ were compared with our nearest ones. On the scale that we had fixed beforehand, from the highest peaks of ZnO and MgO, r²SCAN's with a whole hole were 1.0 eV off on average, or 30% of the peaks' spacing, which misses our bar of 15%. That matched different peaks of MgO, so after seeing the spectra we set the scale here on ZnO alone. On it the miss is 0.5 eV (15%) with a whole hole in either functional, which is no fresh test. Half a hole does as well on the oxides, but gives no separate first peak in the hydroxide. The heights weren't checked, and we found no measured spectrum of a film like these or of a defect."], "members": [{"member": "cell 1, site 115, O 158 (In3)", "r²SCAN, whole hole": 1.22, "r²SCAN, half a hole": 1.75, "LAK, whole hole": 1.24}, {"member": "cell 1, site 159, O 85 (In3)", "r²SCAN, whole hole": 1.18, "r²SCAN, half a hole": 1.65, "LAK, whole hole": 1.21}, {"member": "cell 1, site 163, O 114 (In3)", "note": "Its form relaxes to another structure in HSE06.", "r²SCAN, whole hole": 0.71, "r²SCAN, half a hole": 1.24, "LAK, whole hole": 0.74}, {"member": "cell 1, site 90, O 179 (In3)", "r²SCAN, whole hole": 1.81, "r²SCAN, half a hole": 2.2, "LAK, whole hole": 1.86}, {"member": "cell 2, site 110, O 165 (In3)", "r²SCAN, whole hole": 1.03, "r²SCAN, half a hole": 1.51, "LAK, whole hole": 1.04}, {"member": "cell 2, site 152, O 142 (In3)", "r²SCAN, whole hole": 0.83, "r²SCAN, half a hole": 1.38, "LAK, whole hole": 0.86}, {"member": "cell 2, site 161, O 121 (In2)", "r²SCAN, whole hole": 0.6, "r²SCAN, half a hole": 1.15, "LAK, whole hole": 0.59}, {"member": "cell 2, site 78, O 78 (In3)", "note": "Its form lies over another that a wider search found at its site.", "r²SCAN, whole hole": 0.83, "r²SCAN, half a hole": 1.31, "LAK, whole hole": 0.83}, {"member": "cell 2, site 78, from a later search, O 78 (In3)", "r²SCAN, whole hole": 1.06, "r²SCAN, half a hole": 1.58, "LAK, whole hole": 1.09}, {"member": "cell 3, site 100, O 89 (In2)", "note": "Its form leaves a lasting rearrangement of the film.", "r²SCAN, whole hole": 1.28, "r²SCAN, half a hole": 1.73, "LAK, whole hole": 1.28}, {"member": "cell 3, site 153, O 156 (In4)", "r²SCAN, whole hole": 1.09, "r²SCAN, half a hole": 1.52, "LAK, whole hole": 1.11}, {"member": "cell 3, site 165, O 165 (In2)", "note": "Its form leaves a lasting rearrangement of the film.", "r²SCAN, whole hole": 1.23, "r²SCAN, half a hole": 1.72, "LAK, whole hole": 1.28}, {"member": "cell 3, site 75, O 109 (In3)", "r²SCAN, whole hole": 1.1, "r²SCAN, half a hole": 1.57, "LAK, whole hole": 1.14}, {"member": "cell 4, site 104, O 147 (In3)", "r²SCAN, whole hole": 1.24, "r²SCAN, half a hole": 1.7, "LAK, whole hole": 1.25}, {"member": "cell 4, site 116, O 133 (In3)", "r²SCAN, whole hole": 0.91, "r²SCAN, half a hole": 1.42, "LAK, whole hole": 0.89}, {"member": "cell 4, site 143, O 143 (In2)", "r²SCAN, whole hole": 1.51, "r²SCAN, half a hole": 2.04, "LAK, whole hole": 1.55}, {"member": "cell 4, site 148, O 151 (In3)", "r²SCAN, whole hole": 0.69, "r²SCAN, half a hole": 1.23, "LAK, whole hole": 0.65}, {"member": "cell 5, site 125, O 105 (In3)", "r²SCAN, whole hole": 1.25, "r²SCAN, half a hole": 1.68, "LAK, whole hole": 1.28}, {"member": "cell 5, site 128, O 162 (In2)", "r²SCAN, whole hole": 1.03, "r²SCAN, half a hole": 1.61, "LAK, whole hole": 1.05}, {"member": "cell 5, site 153, O 153 (In3)", "r²SCAN, whole hole": 1.12, "r²SCAN, half a hole": 1.68, "LAK, whole hole": 1.12}, {"member": "cell 5, site 174, O 108 (In3)", "r²SCAN, whole hole": 0.98, "r²SCAN, half a hole": 1.53, "LAK, whole hole": 0.98}, {"member": "cell 6, site 127, O 127 (In3)", "note": "Its form lies over another that a wider search found at its site. Its form relaxes to another structure in HSE06.", "r²SCAN, whole hole": 0.97, "r²SCAN, half a hole": 1.51, "LAK, whole hole": 0.99}, {"member": "cell 6, site 162, O 163 (In3)", "r²SCAN, whole hole": 0.87, "r²SCAN, half a hole": 1.37, "LAK, whole hole": 0.93}, {"member": "cell 6, site 176, O 176 (In3)", "note": "Its form relaxes to another structure in HSE06.", "r²SCAN, whole hole": 0.86, "r²SCAN, half a hole": 1.41, "LAK, whole hole": 0.89}, {"member": "cell 6, site 78, O 123 (In3)", "r²SCAN, whole hole": 1.2, "r²SCAN, half a hole": 1.67, "LAK, whole hole": 1.25}, {"member": "cell 7, site 129, O 116 (In3)", "note": "Its form lies over another that a wider search found at its site.", "r²SCAN, whole hole": 0.84, "r²SCAN, half a hole": 1.36, "LAK, whole hole": 0.84}, {"member": "cell 7, site 157, O 157 (In3)", "note": "Its form leaves a lasting rearrangement of the film. Its form lies over another that a wider search found at its site.", "r²SCAN, whole hole": 0.91, "r²SCAN, half a hole": 1.51, "LAK, whole hole": 0.88}, {"member": "cell 7, site 78, O 127 (In2)", "r²SCAN, whole hole": 1.14, "r²SCAN, half a hole": 1.72, "LAK, whole hole": 1.19}, {"member": "cell 7, site 91, O 110 (In3)", "r²SCAN, whole hole": 0.99, "r²SCAN, half a hole": 1.37, "LAK, whole hole": 1.01}], "agreement": {"margin": 0.1, "all methods": {"on_each_member's_sign": {"agree": 29, "disagree": 0}, "on_each_pair's_order": {"agree": 274, "disagree": 1, "too_close_to_tell": 131}}, "r²SCAN, half a hole against r²SCAN, whole hole": {"on_each_member's_sign": {"agree": 29, "disagree": 0}, "on_each_pair's_order": {"agree": 278, "disagree": 0, "too_close_to_tell": 128}, "mean_difference": 0.505, "mean_absolute_difference_as_percent_of_the_mean_size": 48.0, "mean_absolute_difference_in_changes_between_members_as_percent_of_their_mean_size": 23.1}, "LAK, whole hole against r²SCAN, whole hole": {"on_each_member's_sign": {"agree": 29, "disagree": 0}, "on_each_pair's_order": {"agree": 303, "disagree": 0, "too_close_to_tell": 103}, "mean_difference": 0.0186, "mean_absolute_difference_as_percent_of_the_mean_size": 2.4, "mean_absolute_difference_in_changes_between_members_as_percent_of_their_mean_size": 10.3}}}]}